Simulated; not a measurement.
{"what": "The least recoil energy that knocks SiH₂ off a surface, as in sputtering and in the ion step of plasma atomic layer etching", "surface": "Si₀.₅Ge₀.₅(100)-(2×1), with one H on each dimer atom, then modified (added HF: 3 in the cell, or 2.4 per nm²)", "kick": "It's given to the group SiH₂, led by its Si, along the outward normal. All its atoms get the same velocity, whereas a real collision usually hits one. Of a recoil of the Si alone, only 93% would be the motion of the group as a whole, so its threshold could be quite different.", "series": "Other records change the material, its ending, the modifier, its coverage, the kicked atoms or the angle.", "method": "Born–Oppenheimer molecular dynamics in plane-wave PAW DFT, with r²SCAN in VASP, a cutoff of 400 eV and no dipole correction. It has a shifted 2×2 mesh, Gaussian smearing of 0.08 eV, whose free energy it follows, and the PAW files F, Ge, H and Si.", "search": "The kicked atoms are given one common velocity, and the rest start still, at 0 K. Velocity Verlet moves them on VASP's forces, with no thermostat and a time step that keeps each move under about 0.1 Å. As bonds stretch, the electrons are solved again from spin-polarised starts, and a lower state is taken. A trial near the threshold then goes back to about where that state became the lower. The energy that it still gains is added to the outward motion of the kicked atoms and their ligands. A trial ends once the leading atom has turned back, or has come clear, with whatever it carries, by 2.5 Å more than the covalent radii's sum and at least 4 Å, or by 0.8 Å less once it's over the whole slab and pulled by under 0.2 eV/Å. One that does neither in 1.6 ps or 700 steps, or that nears the slab's next image, counts as not leaving. One that is clear counts as leaving if it has energy to spare. That is its kinetic energy along the normal, less the binding that remains and the numerical drift of the total energy, of which a hot molecule, or one with atoms that weren't kicked, is charged only its rise's share. The binding comes from the slab and the fragment calculated apart, each neutral and as it stands. Kicks are tried until one that takes it off and one that doesn't lie within 6%. That assumes that a stronger kick never does less, which can fail where the atom runs into others or can take them with it. Where that seemed likely, a weaker kick was tried too.", "limits": "This is one site and one direction, and counts only the first flight. What leaves is taken to be neutral, and the electrons stay in their lowest state that was found. Their total spin is free to change, which a real flight may be too quick for, and would then cost more. There are no vibrations, which would spread the threshold, and no spin–orbit coupling, which would lower it for a heavy open-shell atom. It isn't the ion energy at which sputtering begins, since an ion passes on only part of its energy, and that has to be turned outwards.", "check_against_measurements": "Three thresholds in r²SCAN were checked against electron-beam damage. A threshold's largest part is the energy to free an atom, which was checked by 24 elements' cohesive energies, without zero-point or spin–orbit terms. In r²SCAN those are a mean of 0.36 eV (6%) off, and the differences between elements 0.51 eV (25%), of which 94% have the right sign. The three thresholds meet the marks that were set beforehand, and those differences miss theirs, of 20%. Neither check has a surface of this sort, so it's unchecked.", "slab": "F₃Ge₂₈H₂₇Si₂₈, over 122 Å². The slab was cut from the bulk crystal, with 7 atomic layers and an H-capped back. The lowest 2 layers and their H are held. Of the surface before its modification: The alloy is one random arrangement, with each layer half Ge and every dimer Si–Ge, whereas Ge gathers at a real face. The modified layer is the lowest, in r²SCAN+rVV10 in our DFT code, of those that learned potentials proposed after 4,929 trial structures. A plasma leaves a layer that is less ordered, and often thicker. Its lattice is r²SCAN+rVV10's, from our DFT code. Its free atoms were relaxed in r²SCAN in VASP, to a largest force of 0.03 eV/Å.", "threshold_in_r²SCAN": {"eV": 5.08, "between_eV": [4.944, 5.216], "found": "as the middle of those two kicks, to within 2.7%", "the_Si_leaves_just_above_it_as": "SiH₂", "ratio_to_the_frozen_removal_energy": 1.07}, "the_kicked_atoms": {"about": "In r²SCAN, before the kick. Bonds are judged by distance, up to 1.25 times the covalent radii's sum, but none is counted between a compound's cations, and only one for an H on a non-metal. Bader's charges scatter by about 0.1 e between like atoms, and divide a bond between the host's own atoms unreliably.", "kicked_mass_Da": 30.1, "depth_of_the_Si_under_the_highest_atom_Å": 2.95, "bonds_to_the_rest_Å": {"Si–Ge": [2.38, 2.39]}, "bonds_within_the_group_Å": {"Si–H": [1.48, 1.49]}, "Bader_charges_e": {"the_kicked_Si": 1.49, "the_whole_group": 0.27, "mean_of_the_atoms_that_hold_it": {"Ge": -0.23}}, "the_slab's_gap_on_these_k_points_eV": 1.86}, "frozen_removal_energy": {"about": "The energy to take the kicked atoms far away with every atom frozen, theirs and the slab's, as single points on the r²SCAN structure. The slab and the free atoms are each neutral, and each the lowest that a few starting spins led to. The other methods start from r²SCAN's electronic states, and only rVV10 has long-range dispersion. Nothing relaxes, so it's more than a desorption energy.", "eV": {"r²SCAN": 4.76, "r²SCAN+rVV10": 4.96, "PBEsol": 4.7, "RPBE": 3.92, "HSE06": 4.72}, "the_methods": "agree that it costs energy", "spread_eV": 1.04, "spread_%_of_r²SCAN's": 21.9, "moments_in_r²SCAN_μB": {"free SiH₂": 0, "the slab that is left": 0.0}}, "trials_in_r²SCAN": [{"kick_eV": 4.944, "outcome": "the Si turned back", "after_fs": 931, "steps_calculated": 621, "highest_rise_of_the_group's_centre_Å": 4.93, "gained_by_changes_of_spin_state_eV": 0.02, "drift_of_the_total_energy_%_of_the_kick": 0.4}, {"kick_eV": 5.216, "outcome": "SiH₂ leaves", "after_fs": 300, "steps_calculated": 200, "highest_rise_of_the_group's_centre_Å": 5.54, "kinetic_energy_along_the_normal_eV": 0.19, "binding_that_remains_eV": 0.06, "spare_eV": 0.12, "gained_by_changes_of_spin_state_eV": 0.02, "drift_of_the_total_energy_%_of_the_kick": 0.1}, {"kick_eV": 6.97, "outcome": "SiH₂ leaves", "after_fs": 126, "steps_calculated": 88, "highest_rise_of_the_group's_centre_Å": 5.29, "kinetic_energy_along_the_normal_eV": 2.11, "binding_that_remains_eV": 0.08, "spare_eV": 2.02, "gained_by_changes_of_spin_state_eV": 0.01, "drift_of_the_total_energy_%_of_the_kick": 0.1}], "the_slowest_flight_that_left": {"about": "In r²SCAN, after the kick of 5.216 eV. The rise, the kinetic energy and the pull are along the normal, for the centre of mass of the kicked atoms with any ligands that hung on them, less any that have broken away. Their moment is that within the PAW spheres, which hold only part of it.", "columns": ["fs", "rise_Å", "kinetic_energy_eV", "the_cell's_potential_energy_eV", "pull_back_eV_per_Å", "moment_μB"], "rows": [[10.3, 0.57, 4.19, 1.01, 3.01, 0.0], [20.8, 1.06, 2.59, 2.52, 3.34, 0.0], [34.3, 1.52, 1.23, 3.7, 2.12, 0.04], [55.3, 2.01, 0.63, 4.27, 0.64, 0.04], [83.8, 2.51, 0.4, 4.47, 0.13, 0.03], [115.3, 3.02, 0.41, 4.48, -0.06, 0.0], [145.3, 3.51, 0.4, 4.49, 0.13, 0.0], [178.3, 4.01, 0.33, 4.39, 0.15, 0.0], [214.3, 4.51, 0.27, 4.35, 0.06, 0.0], [253.3, 5.0, 0.24, 4.45, 0.08, 0.0], [296.8, 5.51, 0.19, 4.69, 0.08, 0.0]], "hardest_pull_eV_per_Å": 3.38, "at_a_rise_of_Å": 0.93, "as_SiH₂_comes_clear": {"angle_from_the_normal_deg": 21, "kinetic_energy_of_its_sideways_motion_eV": 0.03, "kinetic_energy_of_its_rotation_and_vibration_eV": 0.01, "kinetic_energy_of_the_slab_eV": 0.3, "largest_move_of_an_atom_of_the_slab_Å": 0.7}}, "tests_of_the_method": {"The frozen removal energy in r²SCAN on a Γ-centred 3×3 mesh": {"eV": 4.76, "difference_eV": -0.01, "difference_%": -0.2}}, "structure": {"about": "In Å, with atoms counted from 0.", "cell": [[11.067, 0.0, 0.0], [0.0, 11.067, 0.0], [0.0, 0.0, 26.2]], "symbols": ["Si", "Si", "Ge", "Si", "Ge", "Si", "Ge", "Ge", "Ge", "Si", "Ge", "Si", "Si", "Si", "Ge", "Ge", "H", "H", "H", "H", "H", "H", "H", "H", "H", "H", "H", "H", "H", "H", "H", "H", "Si", "Ge", "Ge", "Si", "Ge", "Si", "Si", "Ge", "Si", "Ge", "Si", "Ge", "Si", "Ge", "Ge", "Si", "Ge", "Si", "Si", "Ge", "Si", "Ge", "Ge", "Si", "Ge", "Si", "Ge", "Ge", "Ge", "Si", "Si", "Si", "Si", "Si", "H", "H", "F", "H", "H", "H", "H", "Si", "Si", "Ge", "Ge", "Ge", "Ge", "H", "H", "F", "F", "H", "H", "H"], "positions": [[8.3, 5.533, 2.959], [0.0, 8.3, 2.959], [8.3, 0.0, 2.959], [0.0, 2.767, 2.959], [2.767, 5.533, 2.959], [5.533, 8.3, 2.959], [2.767, 0.0, 2.959], [5.533, 2.767, 2.959], [9.683, 4.15, 4.343], [1.383, 6.917, 4.343], [9.683, 9.683, 4.343], [1.383, 1.383, 4.343], [4.15, 4.15, 4.343], [6.917, 6.917, 4.343], [4.15, 9.683, 4.343], [6.917, 1.383, 4.343], [7.483, 4.721, 2.046], [9.133, 6.326, 2.044], [0.831, 9.102, 2.049], [10.237, 7.505, 2.044], [7.467, 10.225, 2.018], [9.121, 0.841, 2.006], [10.257, 1.954, 2.036], [0.807, 3.582, 2.037], [3.584, 6.371, 2.0], [1.93, 4.685, 2.029], [6.342, 9.119, 2.042], [4.724, 7.488, 2.036], [1.928, 10.234, 2.017], [3.598, 0.842, 2.015], [6.372, 3.599, 2.017], [4.704, 1.916, 2.021], [0.055, 5.527, 5.705], [2.723, 8.29, 5.756], [11.072, 0.025, 5.77], [2.731, 2.79, 5.67], [5.552, 5.529, 5.724], [8.275, 8.295, 5.693], [5.541, 11.046, 5.715], [8.331, 2.754, 5.791], [1.378, 4.129, 7.095], [4.158, 6.922, 7.181], [1.355, 9.675, 7.137], [4.092, 1.351, 7.017], [6.965, 4.189, 7.103], [9.701, 6.929, 7.036], [6.911, 9.665, 7.143], [9.725, 1.401, 7.2], [2.753, 5.477, 8.563], [5.526, 8.302, 8.588], [2.731, 11.018, 8.431], [5.528, 2.779, 8.352], [8.322, 5.589, 8.422], [11.035, 8.316, 8.548], [8.331, 11.082, 8.589], [0.048, 2.774, 8.52], [4.232, 4.078, 9.938], [4.123, 9.749, 9.853], [6.814, 1.43, 9.9], [9.68, 4.218, 9.851], [1.367, 6.905, 9.969], [9.604, 9.608, 9.965], [1.496, 1.399, 9.812], [5.005, 0.458, 11.122], [11.149, 5.414, 11.302], [-2.634, 13.681, 13.25], [10.423, 10.369, 10.937], [12.079, 4.417, 11.898], [-1.84, 12.306, 13.133], [1.909, 9.244, 12.202], [0.64, 11.677, 10.731], [10.433, 6.1, 12.403], [5.371, 0.068, 12.512], [6.92, 6.842, 9.839], [6.05, 5.073, 11.109], [8.097, 8.322, 11.265], [7.768, 3.322, 11.115], [2.79, 8.377, 11.281], [3.294, 2.206, 11.163], [2.862, 2.555, 12.6], [7.053, 9.286, 11.869], [-3.836, 13.424, 14.256], [-1.651, 14.712, 13.959], [3.715, 7.535, 12.185], [8.793, 7.615, 12.436], [5.732, 5.461, 12.511]], "held_atoms": [0, 1, 2, 3, 4, 5, 6, 7, 8, 9, 10, 11, 12, 13, 14, 15, 16, 17, 18, 19, 20, 21, 22, 23, 24, 25, 26, 27, 28, 29, 30, 31], "kicked_atoms": [64, 67, 71], "direction_of_the_kick": [0, 0, 1], "moves_of_over_0.2_Å_by_the_end_of_the_trial_at_5.216_eV": {"Si 57": [-0.21, -0.17, 0.23], "Ge 58": [0.12, 0.11, 0.2], "Ge 59": [0.23, 0.31, -0.22], "Ge 60": [-0.42, -0.37, -0.36], "Si 64": [-0.21, 0.1, 5.55], "Si 65": [0.13, 0.26, 0.15], "H 66": [0.16, -0.09, -0.1], "H 67": [-1.55, 0.06, 6.0], "F 68": [0.01, 0.2, 0.33], "H 69": [-0.42, -0.41, 0.03], "H 71": [-0.62, 0.37, 4.84], "Ge 75": [0.25, -0.2, 0.03], "Ge 76": [0.37, 0.22, 0.06], "Ge 77": [-0.47, -0.39, -0.03], "H 80": [0.39, -0.38, 0.41], "F 81": [-0.1, 0.45, -0.17], "F 82": [-0.01, 0.2, 0.38], "H 83": [-0.47, -0.44, -0.07], "H 84": [0.46, -0.42, -0.32]}}, "run_times": ["r²SCAN relaxation in VASP (86 atoms): 985 s on 32 vCPUs (Intel Xeon).", "single point in VASP (r²SCAN), 6 runs (83 to 86 atoms): 57 to 726 s each on 32 vCPUs (AMD EPYC, Intel Xeon).", "single points of a free atom or molecule in VASP, in several spin states (r²SCAN), 3 runs (3 atoms): 39 to 74 s each on 16 vCPUs (AMD EPYC, Intel Xeon).", "a leg of a r²SCAN trajectory in VASP, 10 runs (86 atoms): 679 to 4,615 s each on 32 vCPUs (AMD EPYC, Intel Xeon).", "single points in VASP (r²SCAN, r²SCAN+rVV10, PBEsol, RPBE), 2 runs (83 to 86 atoms): 231 to 423 s each on 32 vCPUs (AMD EPYC, Intel Xeon).", "single points of a free atom or molecule in VASP, in several spin states (r²SCAN, r²SCAN+rVV10, PBEsol, RPBE) (3 atoms): 72 s on 16 vCPUs (Intel Xeon).", "r²SCAN single point in VASP, with Bader's charges by critic2 (86 atoms): 108 s on 32 vCPUs (Intel Xeon).", "single points in VASP (r²SCAN, HSE06), 2 runs (83 to 86 atoms): 1,231 to 2,668 s each on 32 vCPUs (AMD EPYC, Intel Xeon).", "single points of a free atom or molecule in VASP, in several spin states (r²SCAN, HSE06) (3 atoms): 75 s on 16 vCPUs (AMD EPYC)."]}